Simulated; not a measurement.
{"formula": "Cs2CuCl4", "space_group": "Pnma", "property": "refractive index and optical absorption", "method": {"name": "r²SCAN+rVV10 by independent particles, moved to HSE06's gap, without excitons, local fields, phonons or spin–orbit coupling", "program": "dft", "known_error": "We have no test on magnets, and in our tests on 54 other crystals with direct gaps over 1.2 eV, it missed the refractive index measured below the gap by 3% on average."}, "notes": ["The onsets share the error of HSE06's gap. In our tests on 44 magnetic insulators of 3d metals, HSE06 missed the measured gap, mostly an edge of absorption, by 0.7 eV on average, and was usually too wide.", "The remaining notes are on the crystal's structure and ground state.", "A real form can lie above another if it is made at high pressure or temperature. DFT can also misrank two forms, as r²SCAN puts rutile above anatase, and hcp Co above bcc.", "Without a U, the gap in r²SCAN+rVV10 of a compound with moments on an open d shell can be several times too narrow.", "r²SCAN+rVV10 can choose the wrong magnetic order, or give one to a crystal that really has none."], "caution": "Some of these results are doubtful; see the notes after them.", "structure": {"cell": {"a": 9.673, "b": 7.49, "c": 12.2}, "sites": [["Cs", "4c", 0.0091, 0.25, 0.1702], ["Cs", "4c", 0.1323, 0.25, 0.6059], ["Cu", "4c", 0.2308, 0.25, 0.9189], ["Cl", "4c", 0.0031, 0.25, 0.8787], ["Cl", "4c", 0.3491, 0.25, 0.077], ["Cl", "8d", 0.2067, 0.0167, 0.357]], "relaxed_in": "r²SCAN+rVV10", "starting_structure": "a measured one from the Crystallography Open Database"}, "values": {"refractive_index_at_long_wavelengths": 1.69, "electronic_permittivity": 2.86, "refractive_index_at_589_nm": 1.75, "refractive_index_at_589_nm_by_polarisation": {"along a": 1.72, "along b": 1.82, "along c": 1.71}, "birefringence_at_long_wavelengths": 0.057, "birefringence_at_589_nm": 0.115, "abbe_number": null, "onset_of_direct_absorption_at_1_per_μm_eV": 2.59, "onset_above_band_gap_eV": 0.04, "onset_of_direct_absorption_at_10_per_μm_eV": 2.66, "direct_absorption_at_589_nm_per_μm": 0, "efficiency_of_an_ideal_solar_cell_0.5_μm_thick_by_direct_absorption_percent": 9.9}, "measured": ["Measured: refractive index 1.648 (at 589 nm, middle principal value).", "Measured: refractive index 1.625 (at 589 nm, least principal value).", "Measured: refractive index 1.678 (at 589 nm, greatest principal value).", "Measured: refractive index 1.676 (at 589 nm, greatest principal value)."], "ground_state": {"method": "r²SCAN+rVV10", "program": "dft", "energy_above_hull_meV_per_atom": 14, "magnetic_order": "ferrimagnetic", "kind_of_order_is_decided_in_this_method": false}, "notes_on_the_results": {"notes": ["Every transition is moved up by 1.82 eV, which makes the least direct gap 2.55 eV, as in HSE06. That is also its band gap.", "The transition across r²SCAN+rVV10's least direct gap, at Γ, is forbidden or nearly so: its Kane energy 2|p|²/m is under 0.01 eV. No transition at that point up to 3.0 eV higher has a mean Kane energy of 1 eV.", "Some polarisation reaches 1 per μm at 2.57 eV, and at 2.90 eV all of them do, a spread of 0.33 eV. By axis, it is first reached at 2.88 eV along a, 2.57 eV along b and 2.89 eV along c.", "Up to 10 eV, the mean ε₂, smoothed, has 5 peaks, of which the lowest in energy and the most prominent are 0.67 at 2.7 eV, 0.87 at 4.0 eV, 1.2 at 5.7 eV and 1.0 at 6.6 eV.", "The mean index rises by 0.1580 from 656 to 486 nm, for an Abbe number of 4.8, which doesn't count, since the crystal absorbs at or near those wavelengths.", "Sunlight (AM1.5G) offers 5.6 mA/cm² above the band gap of 2.55 eV, of which a film 500 nm thick on a mirror, with no reflection at its front, absorbs 4.8. With only the radiative loss of a perfect absorber with that gap, a film's efficiency would be 9.9%. That is as uncertain as the absorption near the edge.", "The shift exceeds the gap that it corrects, so the strength of the absorption near the edge is uncertain. Where that absorption is strong, the index is uncertain too, even at long wavelengths. In a magnet one shift for all transitions is crude, and those within an ion's own shell, which colour many such crystals, are missing.", "The order of its spins splits polarisations that the given structure makes alike, so the spread of the onsets is unsure, and the birefringence may owe something to that order.", "The remaining notes are on the crystal's structure and ground state.", "The crystal lies 14 meV per atom above another structure of this formula, one built by analogy in space group Cmce.", "The magnetic order is undecided, since the lowest states are too close to rank with confidence.", "The gap depends on the order: in r²SCAN+rVV10 and on the same k-points, another state, with opposed spins and no net moment, has a gap that is 0.16 eV wider."]}, "run_times": {"this_property": ["HSE06 single point with band energies (28 atoms, 12 k-points, bands at 6 k-points, spin-polarised): 2.1 min on 32 vCPUs (AMD EPYC).", "r²SCAN+rVV10 single point with independent-particle optics, 2 runs (28 atoms, 48 k-points, spin-polarised): 3.2 min (1 k-point for the optics, 45 empty bands) and 53 min (153 empty bands) on 16 vCPUs (AMD EPYC).", "Together these used 16 vCPU-hours."]}}